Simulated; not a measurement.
{"material": "amorphous Ho₂O₃ on InP", "family": "amorphous insulators on silicon, germanium and other cubic channels", "design": {"channel": "InP", "host": "Ho", "guest": null, "share": 0.4, "nitrogen": 0}, "what": "one periodic stack of amorphous Ho₂O₃ and InP(001), with two interfaces", "formula": "Ho54In48O93P40", "method": "A stack is periodic, with two abrupt interfaces on InP(001), and has no native oxide, interlayer, hydrogen or fixed charge. Both of the channel's faces end in In. The insulator has just enough extra anions to take the electrons of the faces' cut bonds. The insulator was melted and quenched between the faces by the learned potential PET-MAD, with every mass set to 25 u, under restraints that keep the channel whole, its back bonds free of anions, the anions apart and the film unpolarised. Then r²SCAN relaxed it for up to about eight steps at one k-point, with the channel's inner planes held, and lined up the two sides by the potentials at their atoms. The insulator's edges are medians over 6 cells of the glass alone, which PET-MAD quenched and r²SCAN relaxed. They are from PBE0 with 1/ε∞ of exact exchange, in one snapshot of PET-MAD's zero-point and 300 K vibrations. The channel's edges are HSE06's at r²SCAN's lattice, with the valence edge raised as spin–orbit coupling raises r²SCAN's. The code is our DFT code, but for the channel's lattice and spin–orbit shift and the glass's ε∞, which are VASP's.", "check_against_measurements": {"summary": "This method failed its check, against internal photoemission from one group on 12 channels and photoemission from seven groups on silicon. Between channels, a change in the insulator's conduction edge over the channel's valence edge was 0.68 eV off (root mean square), where 0.5 was allowed and predicting no change gives 0.70. A change of insulator was 0.69 eV off for electrons, against 0.64, and 0.87 for holes, against 0.92. Without silica, both were about twice as far off as predicting no change. Against internal photoemission, the conduction edges of insulators other than silica lay 0.5 eV too low on silicon, on average, and 0.5 eV too high on germanium. Barriers for holes were 0.7 eV too high on average, and Al₂O₃'s and HfO₂'s on silicon 0.9 to 2.3 eV too high. Nine of the alloy channels weren't compared, SiGe among them. The channel's gap, which the barrier for electrons subtracts, is unchecked, as are the density, the permittivity and the bonds.", "properties": {}}, "known_limit": "Where our DFT code holds a lanthanide's 4f shell in the core, it uses pslibrary's PAW files with an added f projector. That projector was set by agreement with VASP, so a repeat in VASP isn't wholly independent.", "caveats": ["The potential feels no long-range field, and it sets where the ions near the interface end up, and so the interface's dipole. Melting eight pairs again in r²SCAN moved their mean barriers by up to 0.7 eV, and the standard errors leave that out.", "A stack has a gap if r²SCAN gives it over 0.3 eV at its one k-point. The others are averaged in, and the mean is unsound if they are the majority.", "The learned potential treated Ho as Y. DFT has Ho with its 4f shell in the core, so the edges leave out any 4f levels.", "By our own rule, a cell is partly crystallised if its cations' strongest Bragg peak is over half a perfect crystal's. Glassy ones have 0.15 to 0.4 of it, and some lie between.", "The hybrid's gaps of these glasses can miss those of real films by about 2 eV either way. Silica's is 9.9 eV against a measured 8.9 (Afanas'ev and Stesmans, 2000)."], "this_stack": {"electron_barrier_ev": 1.952, "hole_barrier_ev": 1.963, "r2scan_gap_at_one_k_point_ev": 1.78}, "mean_of_all_stacks": {"electron_barrier_ev": 1.942, "hole_barrier_ev": 1.973, "percent_with_a_gap": 100.0}, "partly_crystallised": false, "strongest_bragg_peak_of_the_cations": 0.481, "mean_atom_of_the_channel_faces": {"bonds_to_insulator_anions": 2.5, "bonds_to_insulator_cations": 0.0, "bonds_along_the_face": 0.0, "share_with_under_four_bonds": 0.0}, "largest_force_left_ev_angstrom": 0.116, "quench_ps": 13.8, "structure_from_learned_potential": {"lattice_angstrom": [[11.81, 0.0, 0.0], [0.0, 11.81, 0.0], [0.0, 0.0, 32.726]], "sites_fractional": [["In", 0.028, 0.0245, 0.4537], ["In", 0.2704, 0.2391, 0.4679], ["In", 0.0022, 0.4766, 0.4502], ["In", 0.2864, 0.7882, 0.4512], ["In", 0.5293, 0.0318, 0.4441], ["In", 0.7622, 0.2714, 0.4476], ["In", 0.5226, 0.5277, 0.4653], ["In", 0.7809, 0.7405, 0.4448], ["P", 0.1459, 0.3645, 0.411], ["P", 0.3804, 0.1399, 0.4061], ["P", 0.1316, 0.882, 0.4072], ["P", 0.3869, 0.6324, 0.4115], ["P", 0.6263, 0.3981, 0.4084], ["P", 0.8886, 0.1352, 0.4081], ["P", 0.6489, 0.881, 0.4078], ["P", 0.8972, 0.614, 0.4016], ["In", 0.0112, 0.2587, 0.3615], ["In", 0.2572, 0.0087, 0.3618], ["In", 0.0113, 0.7578, 0.3601], ["In", 0.2559, 0.5041, 0.3642], ["In", 0.5076, 0.2628, 0.3624], ["In", 0.7629, 0.0111, 0.3608], ["In", 0.5072, 0.756, 0.3626], ["In", 0.7531, 0.5032, 0.3596], ["P", 0.125, 0.125, 0.3158], ["P", 0.375, 0.375, 0.3158], ["P", 0.125, 0.625, 0.3158], ["P", 0.375, 0.875, 0.3158], ["P", 0.625, 0.125, 0.3158], ["P", 0.875, 0.375, 0.3158], ["P", 0.625, 0.625, 0.3158], ["P", 0.875, 0.875, 0.3158], ["In", 0.0, 0.0, 0.2706], ["In", 0.25, 0.25, 0.2706], ["In", 0.0, 0.5, 0.2706], ["In", 0.25, 0.75, 0.2706], ["In", 0.5, 0.0, 0.2706], ["In", 0.75, 0.25, 0.2706], ["In", 0.5, 0.5, 0.2706], ["In", 0.75, 0.75, 0.2706], ["P", 0.125, 0.375, 0.2255], ["P", 0.375, 0.125, 0.2255], ["P", 0.125, 0.875, 0.2255], ["P", 0.375, 0.625, 0.2255], ["P", 0.625, 0.375, 0.2255], ["P", 0.875, 0.125, 0.2255], ["P", 0.625, 0.875, 0.2255], ["P", 0.875, 0.625, 0.2255], ["In", 0.0, 0.25, 0.1804], ["In", 0.25, 0.0, 0.1804], ["In", 0.0, 0.75, 0.1804], ["In", 0.25, 0.5, 0.1804], ["In", 0.5, 0.25, 0.1804], ["In", 0.75, 0.0, 0.1804], ["In", 0.5, 0.75, 0.1804], ["In", 0.75, 0.5, 0.1804], ["P", 0.125, 0.125, 0.1353], ["P", 0.375, 0.375, 0.1353], ["P", 0.125, 0.625, 0.1353], ["P", 0.375, 0.875, 0.1353], ["P", 0.625, 0.125, 0.1353], ["P", 0.875, 0.375, 0.1353], ["P", 0.625, 0.625, 0.1353], ["P", 0.875, 0.875, 0.1353], ["In", 0.0036, 0.9977, 0.0885], ["In", 0.2585, 0.2428, 0.0899], ["In", 0.9991, 0.4973, 0.0911], ["In", 0.2537, 0.747, 0.0893], ["In", 0.5043, 0.9955, 0.0888], ["In", 0.7563, 0.2468, 0.0889], ["In", 0.5024, 0.496, 0.089], ["In", 0.7465, 0.7523, 0.0907], ["P", 0.1156, 0.3585, 0.0478], ["P", 0.3927, 0.1303, 0.043], ["P", 0.1272, 0.8681, 0.0419], ["P", 0.3809, 0.6256, 0.0431], ["P", 0.6228, 0.3593, 0.0427], ["P", 0.8875, 0.1276, 0.0399], ["P", 0.6173, 0.8598, 0.043], ["P", 0.8704, 0.6217, 0.0467], ["In", 0.0412, 0.22, 0.9919], ["In", 0.2694, 0.9938, 0.0032], ["In", 0.9959, 0.7381, 0.0004], ["In", 0.2395, 0.4932, 0.011], ["In", 0.5417, 0.2156, 0.9867], ["In", 0.7552, 0.9872, 0.0059], ["In", 0.4898, 0.7428, 0.9853], ["In", 0.729, 0.5081, 0.0041], ["Ho", 0.8402, 0.0353, 0.6531], ["O", 0.1541, 0.8657, 0.9072], ["O", 0.6002, 0.596, 0.9736], ["Ho", 0.5906, 0.6365, 0.7772], ["Ho", 0.8532, 0.5683, 0.6238], ["Ho", 0.3064, 0.9689, 0.7592], ["O", 0.5994, 0.0564, 0.8776], ["Ho", 0.2937, 0.2382, 0.5804], ["Ho", 0.7272, 0.4605, 0.8952], ["O", 0.6242, 0.1677, 0.4708], ["Ho", 0.6863, 0.798, 0.6142], ["Ho", 0.2982, 0.2236, 0.8212], ["O", 0.3592, 0.9481, 0.6884], ["O", 0.9182, 0.8886, 0.7641], ["Ho", 0.5547, 0.3079, 0.7561], ["O", 0.2177, 0.8031, 0.5106], ["Ho", 0.528, 0.2784, 0.514], ["O", 0.2257, 0.1614, 0.7582], ["Ho", 0.0058, 0.5017, 0.9319], ["O", 0.729, 0.2345, 0.76], ["Ho", 0.0102, 0.0507, 0.5715], ["O", 0.5448, 0.7101, 0.58], ["Ho", 0.3005, 0.2655, 0.7116], ["Ho", 0.5251, 0.5215, 0.5741], ["O", 0.1795, 0.0861, 0.4759], ["Ho", 0.2838, 0.4822, 0.5173], ["Ho", 0.8437, 0.8698, 0.5394], ["O", 0.4011, 0.5996, 0.6302], ["O", 0.1463, 0.3763, 0.6056], ["O", 0.7406, 0.9835, 0.7105], ["O", 0.5883, 0.3399, 0.9394], ["Ho", 0.0412, 0.5275, 0.7168], ["Ho", 0.5514, 0.0386, 0.5811], ["O", 0.6034, 0.7762, 0.8241], ["O", 0.3668, 0.3325, 0.8798], ["Ho", 0.466, 0.4844, 0.9443], ["O", 0.8903, 0.7198, 0.4971], ["O", 0.3955, 0.3914, 0.5633], ["Ho", 0.0353, 0.8101, 0.6386], ["Ho", 0.797, 0.3429, 0.8093], ["O", 0.0668, 0.3172, 0.9364], ["O", 0.7541, 0.698, 0.7648], ["O", 0.43, 0.1485, 0.9358], ["O", 0.9295, 0.4104, 0.7635], ["O", 0.7947, 0.6859, 0.5733], ["O", 0.2278, 0.6101, 0.5647], ["Ho", 0.0502, 0.2623, 0.6544], ["O", 0.0431, 0.0123, 0.6401], ["O", 0.0762, 0.5269, 0.5066], ["Ho", 0.7794, 0.7398, 0.9299], ["O", 0.3986, 0.3858, 0.4756], ["O", 0.4184, 0.9022, 0.559], ["O", 0.2385, 0.8088, 0.6305], ["O", 0.4301, 0.6153, 0.5171], ["Ho", 0.5107, 0.9717, 0.9303], ["O", 0.4261, 0.8804, 0.8745], ["Ho", 0.2581, 0.0165, 0.636], ["Ho", 0.2693, 0.2448, 0.9303], ["O", 0.9714, 0.6973, 0.8208], ["Ho", 0.9831, 0.9244, 0.9218], ["O", 0.1905, 0.3133, 0.522], ["Ho", 0.8056, 0.7857, 0.8236], ["Ho", 0.8335, 0.0591, 0.762], ["O", 0.0345, 0.6296, 0.6143], ["O", 0.8231, 0.5079, 0.9494], ["O", 0.7119, 0.6667, 0.6635], ["O", 0.5984, 0.8038, 0.9329], ["O", 0.199, 0.1472, 0.8738], ["O", 0.5448, 0.5162, 0.8849], ["Ho", 0.03, 0.3717, 0.5521], ["O", 0.4726, 0.188, 0.7143], ["O", 0.4941, 0.9429, 0.7566], ["O", 0.6293, 0.4562, 0.8018], ["O", 0.8659, 0.4523, 0.57], ["O", 0.491, 0.2605, 0.8184], ["O", 0.6416, 0.4227, 0.7112], ["Ho", 0.7872, 0.5561, 0.5205], ["O", 0.2236, 0.1959, 0.6541], ["O", 0.2584, 0.7805, 0.7428], ["O", 0.368, 0.0497, 0.8177], ["O", 0.8324, 0.0059, 0.5882], ["O", 0.6082, 0.9564, 0.6371], ["O", 0.8709, 0.8788, 0.9757], ["Ho", 0.5394, 0.7888, 0.5158], ["O", 0.9429, 0.0948, 0.9013], ["O", 0.9263, 0.4333, 0.6678], ["O", 0.6604, 0.4612, 0.6164], ["O", 0.6239, 0.209, 0.5655], ["Ho", 0.5412, 0.2304, 0.8844], ["O", 0.4198, 0.613, 0.8118], ["O", 0.4233, 0.9003, 0.4732], ["O", 0.7359, 0.9848, 0.8121], ["O", 0.3717, 0.3965, 0.7615], ["Ho", 0.8044, 0.3258, 0.7046], ["O", 0.6221, 0.4523, 0.52], ["Ho", 0.7588, 0.2982, 0.5949], ["O", 0.8557, 0.843, 0.6495], ["O", 0.3231, 0.3893, 0.9692], ["Ho", 0.0393, 0.5263, 0.8285], ["O", 0.7217, 0.2727, 0.8669], ["Ho", 0.309, 0.581, 0.7568], ["Ho", 0.5741, 0.549, 0.6721], ["Ho", 0.3538, 0.7398, 0.5813], ["Ho", 0.784, 0.0767, 0.8669], ["O", 0.2206, 0.5834, 0.6919], ["Ho", 0.4559, 0.445, 0.8335], ["Ho", 0.2914, 0.9913, 0.5199], ["O", 0.4041, 0.1104, 0.6107], ["Ho", 0.0736, 0.7809, 0.7734], ["Ho", 0.2042, 0.5424, 0.6268], ["O", 0.385, 0.6552, 0.9301], ["Ho", 0.5428, 0.0192, 0.6989], ["O", 0.7422, 0.6456, 0.8767], ["O", 0.1693, 0.1125, 0.9705], ["O", 0.9596, 0.2309, 0.5881], ["O", 0.4732, 0.6434, 0.7208], ["O", 0.1759, 0.912, 0.8053], ["Ho", 0.0267, 0.2393, 0.8716], ["O", 0.1308, 0.5822, 0.7737], ["O", 0.1979, 0.068, 0.5717], ["Ho", 0.5426, 0.9555, 0.8207], ["O", 0.6594, 0.8965, 0.5442], ["Ho", 0.8233, 0.7923, 0.7147], ["O", 0.3843, 0.8896, 0.9725], ["O", 0.9163, 0.1842, 0.8145], ["O", 0.0144, 0.8464, 0.5719], ["O", 0.1273, 0.3517, 0.7101], ["O", 0.1255, 0.5625, 0.8862], ["O", 0.126, 0.3286, 0.8211], ["O", 0.9937, 0.7117, 0.7066], ["Ho", 0.5179, 0.7103, 0.8786], ["O", 0.9465, 0.9969, 0.5077], ["O", 0.975, 0.7119, 0.9371], ["O", 0.9118, 0.4243, 0.8667], ["O", 0.1286, 0.5951, 0.9764], ["Ho", 0.3393, 0.7544, 0.6862], ["Ho", 0.0773, 0.7006, 0.5383], ["Ho", 0.0511, 0.2581, 0.7637], ["O", 0.3856, 0.1581, 0.52], ["Ho", 0.2535, 0.9616, 0.8615], ["O", 0.7726, 0.2159, 0.6523], ["O", 0.6541, 0.6609, 0.4811], ["O", 0.8665, 0.3949, 0.4815], ["Ho", 0.2014, 0.6939, 0.9231], ["O", 0.942, 0.1787, 0.713], ["O", 0.6393, 0.0741, 0.9693], ["O", 0.8335, 0.8811, 0.886]]}, "structure_after_r2scan": {"lattice_angstrom": [[11.81, 0.0, 0.0], [0.0, 11.81, 0.0], [0.0, 0.0, 32.726]], "sites_fractional": [["In", 0.0157, 0.0191, 0.4553], ["In", 0.2534, 0.2394, 0.4688], ["In", 0.9872, 0.4736, 0.4514], ["In", 0.2809, 0.7933, 0.4492], ["In", 0.5203, 0.0289, 0.4458], ["In", 0.75, 0.2694, 0.4501], ["In", 0.5038, 0.5244, 0.4679], ["In", 0.7633, 0.7329, 0.4468], ["P", 0.136, 0.3649, 0.4119], ["P", 0.373, 0.1391, 0.4076], ["P", 0.1227, 0.8824, 0.4066], ["P", 0.3814, 0.6327, 0.4119], ["P", 0.6176, 0.3966, 0.41], ["P", 0.8801, 0.1352, 0.4099], ["P", 0.6428, 0.8808, 0.4088], ["P", 0.8866, 0.6134, 0.4028], ["In", 0.0067, 0.255, 0.3623], ["In", 0.2539, 0.0071, 0.3621], ["In", 0.0059, 0.7532, 0.3604], ["In", 0.252, 0.5017, 0.3649], ["In", 0.5037, 0.2588, 0.3632], ["In", 0.7597, 0.0084, 0.3615], ["In", 0.5049, 0.7538, 0.363], ["In", 0.7475, 0.4979, 0.3602], ["P", 0.125, 0.125, 0.3158], ["P", 0.375, 0.375, 0.3158], ["P", 0.125, 0.625, 0.3158], ["P", 0.375, 0.875, 0.3158], ["P", 0.625, 0.125, 0.3158], ["P", 0.875, 0.375, 0.3158], ["P", 0.625, 0.625, 0.3158], ["P", 0.875, 0.875, 0.3158], ["In", 0.0, 0.0, 0.2706], ["In", 0.25, 0.25, 0.2706], ["In", 0.0, 0.5, 0.2706], ["In", 0.25, 0.75, 0.2706], ["In", 0.5, 0.0, 0.2706], ["In", 0.75, 0.25, 0.2706], ["In", 0.5, 0.5, 0.2706], ["In", 0.75, 0.75, 0.2706], ["P", 0.125, 0.375, 0.2255], ["P", 0.375, 0.125, 0.2255], ["P", 0.125, 0.875, 0.2255], ["P", 0.375, 0.625, 0.2255], ["P", 0.625, 0.375, 0.2255], ["P", 0.875, 0.125, 0.2255], ["P", 0.625, 0.875, 0.2255], ["P", 0.875, 0.625, 0.2255], ["In", 0.0, 0.25, 0.1804], ["In", 0.25, 0.0, 0.1804], ["In", 0.0, 0.75, 0.1804], ["In", 0.25, 0.5, 0.1804], ["In", 0.5, 0.25, 0.1804], ["In", 0.75, 0.0, 0.1804], ["In", 0.5, 0.75, 0.1804], ["In", 0.75, 0.5, 0.1804], ["P", 0.125, 0.125, 0.1353], ["P", 0.375, 0.375, 0.1353], ["P", 0.125, 0.625, 0.1353], ["P", 0.375, 0.875, 0.1353], ["P", 0.625, 0.125, 0.1353], ["P", 0.875, 0.375, 0.1353], ["P", 0.625, 0.625, 0.1353], ["P", 0.875, 0.875, 0.1353], ["In", 0.9999, 0.9994, 0.0876], ["In", 0.255, 0.2464, 0.0891], ["In", 0.995, 0.5004, 0.0903], ["In", 0.2494, 0.7496, 0.0885], ["In", 0.5016, 0.998, 0.0881], ["In", 0.7527, 0.2495, 0.0881], ["In", 0.4991, 0.4975, 0.088], ["In", 0.7442, 0.7544, 0.0899], ["P", 0.108, 0.359, 0.0471], ["P", 0.3868, 0.1317, 0.0424], ["P", 0.1188, 0.8669, 0.0404], ["P", 0.3713, 0.6238, 0.0417], ["P", 0.6159, 0.3588, 0.0414], ["P", 0.8795, 0.127, 0.0388], ["P", 0.6105, 0.8588, 0.0424], ["P", 0.8642, 0.6221, 0.0449], ["In", 0.0308, 0.2226, 0.9907], ["In", 0.2591, 0.997, 0.0028], ["In", 0.9845, 0.7392, 0.9968], ["In", 0.2255, 0.4947, 0.0079], ["In", 0.5283, 0.2159, 0.9843], ["In", 0.7445, 0.988, 0.0037], ["In", 0.4756, 0.7448, 0.9846], ["In", 0.7168, 0.5118, 0.0026], ["Ho", 0.8193, 0.0295, 0.6528], ["O", 0.1357, 0.8616, 0.9062], ["O", 0.5837, 0.5947, 0.9722], ["Ho", 0.5609, 0.6369, 0.7763], ["Ho", 0.827, 0.5606, 0.6261], ["Ho", 0.2814, 0.9656, 0.7594], ["O", 0.5787, 0.0584, 0.8757], ["Ho", 0.2686, 0.233, 0.5815], ["Ho", 0.7043, 0.4594, 0.8943], ["O", 0.6103, 0.1683, 0.4736], ["Ho", 0.6646, 0.7936, 0.6151], ["Ho", 0.2744, 0.2202, 0.8198], ["O", 0.3346, 0.9463, 0.689], ["O", 0.8899, 0.8862, 0.7662], ["Ho", 0.5275, 0.3052, 0.7545], ["O", 0.2011, 0.8084, 0.5067], ["Ho", 0.5089, 0.2742, 0.5158], ["O", 0.1997, 0.157, 0.7571], ["Ho", 0.9854, 0.5014, 0.9277], ["O", 0.7014, 0.2312, 0.7596], ["Ho", 0.9898, 0.0448, 0.5726], ["O", 0.5228, 0.7056, 0.5827], ["Ho", 0.2733, 0.2588, 0.7108], ["Ho", 0.5014, 0.5186, 0.5757], ["O", 0.1665, 0.0838, 0.4764], ["Ho", 0.2615, 0.4784, 0.5212], ["Ho", 0.825, 0.8602, 0.5417], ["O", 0.3765, 0.5925, 0.629], ["O", 0.1182, 0.3758, 0.6052], ["O", 0.7195, 0.9802, 0.7102], ["O", 0.5694, 0.3406, 0.9374], ["Ho", 0.0196, 0.5341, 0.7112], ["Ho", 0.5269, 0.0328, 0.5827], ["O", 0.5777, 0.7749, 0.8228], ["O", 0.3429, 0.3271, 0.8766], ["Ho", 0.4496, 0.4866, 0.9437], ["O", 0.874, 0.7117, 0.4988], ["O", 0.3691, 0.3898, 0.5671], ["Ho", 0.0123, 0.8011, 0.6398], ["Ho", 0.7712, 0.3399, 0.8079], ["O", 0.0476, 0.3169, 0.934], ["O", 0.7235, 0.6997, 0.7631], ["O", 0.4127, 0.1486, 0.934], ["O", 0.9055, 0.408, 0.7646], ["O", 0.7723, 0.6787, 0.5749], ["O", 0.1954, 0.6163, 0.5659], ["Ho", 0.0237, 0.2648, 0.6534], ["O", 0.0189, 0.0048, 0.6399], ["O", 0.0634, 0.5243, 0.5069], ["Ho", 0.7631, 0.7377, 0.9277], ["O", 0.3801, 0.3859, 0.4794], ["O", 0.3978, 0.8958, 0.56], ["O", 0.2156, 0.8058, 0.6319], ["O", 0.4069, 0.6119, 0.5207], ["Ho", 0.4958, 0.9726, 0.9286], ["O", 0.4096, 0.881, 0.8744], ["Ho", 0.2326, 0.0122, 0.6364], ["Ho", 0.2523, 0.2444, 0.9281], ["O", 0.9409, 0.6916, 0.8182], ["Ho", 0.9622, 0.919, 0.9175], ["O", 0.1711, 0.3091, 0.5238], ["Ho", 0.7794, 0.789, 0.8202], ["Ho", 0.8084, 0.0583, 0.7613], ["O", 0.0088, 0.6131, 0.632], ["O", 0.8041, 0.5125, 0.9465], ["O", 0.6879, 0.6609, 0.6637], ["O", 0.584, 0.8052, 0.9326], ["O", 0.1773, 0.1441, 0.8727], ["O", 0.521, 0.5123, 0.8834], ["Ho", 0.0055, 0.3653, 0.5511], ["O", 0.4455, 0.1823, 0.7142], ["O", 0.4687, 0.9394, 0.7564], ["O", 0.6011, 0.456, 0.7994], ["O", 0.8456, 0.448, 0.5721], ["O", 0.4673, 0.259, 0.8165], ["O", 0.6148, 0.4154, 0.7091], ["Ho", 0.7676, 0.553, 0.5235], ["O", 0.1965, 0.1932, 0.6524], ["O", 0.2312, 0.7795, 0.7427], ["O", 0.3449, 0.0475, 0.8169], ["O", 0.8155, 0.9965, 0.5883], ["O", 0.5851, 0.9519, 0.6378], ["O", 0.8574, 0.8789, 0.9722], ["Ho", 0.5181, 0.7835, 0.5191], ["O", 0.922, 0.0899, 0.8985], ["O", 0.8962, 0.4231, 0.6686], ["O", 0.6373, 0.4561, 0.617], ["O", 0.6, 0.2039, 0.5675], ["Ho", 0.5189, 0.2302, 0.882], ["O", 0.3918, 0.606, 0.8088], ["O", 0.4136, 0.9005, 0.4753], ["O", 0.7105, 0.9833, 0.8111], ["O", 0.3446, 0.3896, 0.758], ["Ho", 0.7774, 0.3176, 0.7041], ["O", 0.6023, 0.4482, 0.5223], ["Ho", 0.7332, 0.297, 0.5956], ["O", 0.8325, 0.8377, 0.6499], ["O", 0.3073, 0.3891, 0.9663], ["Ho", 0.0093, 0.5218, 0.8243], ["O", 0.6967, 0.2733, 0.8652], ["Ho", 0.2826, 0.5713, 0.755], ["Ho", 0.5502, 0.5461, 0.6722], ["Ho", 0.3309, 0.7349, 0.5835], ["Ho", 0.7622, 0.079, 0.8643], ["O", 0.2, 0.5825, 0.6915], ["Ho", 0.4337, 0.4432, 0.8321], ["Ho", 0.2751, 0.99, 0.5207], ["O", 0.379, 0.103, 0.6112], ["Ho", 0.0482, 0.7772, 0.7732], ["Ho", 0.1816, 0.5387, 0.6269], ["O", 0.3673, 0.6545, 0.9286], ["Ho", 0.5149, 0.0152, 0.6991], ["O", 0.7074, 0.6453, 0.8766], ["O", 0.1613, 0.1183, 0.9706], ["O", 0.9398, 0.2241, 0.5871], ["O", 0.4465, 0.6388, 0.7198], ["O", 0.1557, 0.9055, 0.8064], ["Ho", 0.0067, 0.2354, 0.8703], ["O", 0.1035, 0.5794, 0.7705], ["O", 0.1768, 0.0601, 0.5718], ["Ho", 0.5185, 0.9531, 0.8204], ["O", 0.64, 0.8873, 0.5476], ["Ho", 0.7997, 0.7938, 0.7153], ["O", 0.3754, 0.8941, 0.9726], ["O", 0.887, 0.183, 0.8145], ["O", 0.9932, 0.8255, 0.5732], ["O", 0.1028, 0.351, 0.7084], ["O", 0.1005, 0.5616, 0.8812], ["O", 0.1016, 0.3219, 0.8197], ["O", 0.971, 0.719, 0.7101], ["Ho", 0.5076, 0.7087, 0.8796], ["O", 0.9362, 0.9819, 0.5096], ["O", 0.9567, 0.7089, 0.9341], ["O", 0.8865, 0.4248, 0.8657], ["O", 0.1141, 0.5917, 0.9714], ["Ho", 0.3135, 0.7526, 0.6877], ["Ho", 0.0628, 0.7074, 0.5295], ["Ho", 0.0255, 0.2609, 0.7621], ["O", 0.3671, 0.1562, 0.5222], ["Ho", 0.2348, 0.9597, 0.8613], ["O", 0.7529, 0.2099, 0.6512], ["O", 0.6358, 0.6582, 0.4841], ["O", 0.8566, 0.3899, 0.4855], ["Ho", 0.1831, 0.6882, 0.9185], ["O", 0.9155, 0.1763, 0.7139], ["O", 0.6258, 0.0729, 0.9672], ["O", 0.8123, 0.8753, 0.8831]]}, "definitions": "The barrier for holes is the channel's valence edge less the insulator's, and that for electrons is the insulator's conduction edge less the channel's. By our own rule, the glass's valence edge passes over one filled level for every 20 anions, which in oxides usually puts it 0.2 to 0.7 eV under the highest, and with nitrogen can put it further. Its conduction edge passes over up to as many empty levels that are spread over fewer than ten atoms.", "run_times": ["r²SCAN and HSE06 on the channel's crystal in our DFT code (8 atoms): 28 s on 16 vCPUs (AMD EPYC).", "melt, quench and vibrations of the glass with PET-MAD, 6 runs (95 atoms): 888 to 1,069 s each on 4 vCPUs (Intel Xeon).", "r²SCAN relaxation of the glass in our DFT code, 6 runs (95 atoms): 86 to 418 s each on 16 vCPUs (AMD EPYC).", "levels of the glass in our DFT code, once with HSE06 and twice with dielectric-dependent PBE0, 6 runs (95 atoms): 182 to 625 s each on 16 vCPUs (AMD EPYC, Intel Xeon).", "melt and quench of the insulator on the channel with PET-MAD, 10 runs (235 atoms): 545 to 1,820 s each on 16 vCPUs (AMD EPYC, Intel Xeon).", "r²SCAN relaxation of the stack in our DFT code, 10 runs (235 atoms): 311 to 745 s each on 16 vCPUs (AMD EPYC, Intel Xeon)."]}